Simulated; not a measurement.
{"material": "amorphous Al₂SiO₅", "defect": "interstitial N", "method": "These results are calculated by density functional theory, in the hybrid HSE06 unless a key names another functional. The film is modelled by 6 periodic cells, with no surface, which were chosen from 8 for a low energy, a wide gap and few dangling bonds. First the learned potential PET-MAD-S 1.6 quenched them from the melt at about 70 K/ps, with springs to keep hot anions from pairing. r²SCAN then aged each by keeping whichever of over 100 local disturbances lowered it, and r²SCAN+rVV10 relaxed it to zero stress. Plain r²SCAN then relaxed its atoms once more. Each site is a random hollow of a cell. The film only relaxes about the defect, and isn't melted or annealed with it, so an impurity that was there during growth may be bonded otherwise. The search can move the defect by a bond or more, and to another place at each charge. Our plane-wave PAW DFT code relaxed each charge at fixed volume and spin, first in r²SCAN (500 eV) from distorted starts and from the neighbouring charges' structures, and then in HSE06 (450 eV) from the best of those, at the k-point (¼, ¼, ¼), with Γ too for the band edges. Spin–orbit coupling and zero-point motion are left out. Charged cells have Kumagai and Oba's correction, and vertical levels that of Gake et al., both in our own code, with the film's dielectric constants from perturbation theory in r²SCAN, at Γ in one to three of its cells.", "known_error": "In our tests, mostly on vacancies, H and main-group guests in oxides and nitrides, a site's thermodynamic level in HSE06 moved by 0.05 eV in VASP at the same structures (root mean square), by 0.2 in a cell four times as large, and by 0.2 with 60% more starts, which moved a mean of six sites by 0.1. Most hardly moved, and a few by 1 eV or more. Those starts moved HSE06's vertical levels by 0.4 eV, and formation energies in both HSE06 and r²SCAN by 0.2, apart from two sites in Si₃N₄. Where we compared them, HSE06's gaps of such cells lay from about 1.5 eV under measured ones (SiO₂ and AlN) to about 1 over (Nb₂O₅), so whether a level near an edge is in a real film's gap isn't settled.", "check_against_measurements": "In HSE06, eleven vertical levels in amorphous oxides were 0.9 eV from measured absorption, photoemission and detrapping energies (root mean square), which misses our bar of 0.6, though an absorption also has the attraction that these leave out. The error in a change was 1.2 eV, against 2.1 for predicting none. HSE06's thermodynamic levels in two silicate glasses failed against redox potentials in melts: under 80% of pairs were in order, and changes were worse than predicting none. A melt compensates each charge and these cells don't, and the errors follow the defect's charge, by about 1 eV for each unit.", "warnings": ["Some of these results are doubtful; see the notes after them."], "definitions": "A level is the Fermi level at which two relaxed charges are equal in energy, whatever barrier lies between them. A vertical level keeps the atoms of its first charge, and has no attraction between electron and hole. Each method's edges are its own highest filled and lowest empty levels of the same cell with nothing added. They can be tail states, and they and the film's own traps can lie on the miscoordinated atoms that a fast quench leaves. U is the level at which a charge gains an electron less that at which it loses one. It is given only at sites where every carrier is on or beside the defect, so its mean needn't be the difference of the mean levels. A carrier counts as spread if under about half of it lies in a sphere of 15 atoms' volume. So small a cell can't hold a shallow, hydrogen-like state. A state with no unpaired electron is spin-restricted. Each method has its own state of each charge, which is the lowest that it found, except that one with a spread carrier has to be 0.7 eV lower to count, and one with a carrier trapped elsewhere 0.5 eV. Charges that weren't tried can be lower, as the film itself can trap further carriers. A bond is any contact within 0.45 Å of the covalent radii's sum that no third atom bridges at over 80°. Formation energies have the Fermi level at the method's own valence edge, and exchange atoms with N₂ molecules. They leave out what the glass itself gained, where undoing the defect shows a gain. An atom's spin or share is that in its Voronoi cell.", "charges_tried": ["+1", "0", "−1", "−2"], "charges_left_out_as_too_large_for_the_cell": ["−3"], "site": "6 of 6", "place_angstrom": [8.62, 9.28, 8.29], "the_host_cells_atoms_by_number_of_bonds_in_r2scan": {"Al": {"4": 16, "5": 12}, "O": {"2": 30, "3": 40}, "Si": {"4": 14}}, "structure_before_relaxing_made_from_the_r2scan_host": {"lattice_angstrom": [[10.756, -0.027, -0.294], [-0.025, 11.6, -0.233], [-0.302, -0.238, 11.063]], "positions_angstrom": {"Al1": [3.7, 5.44, 9.63], "Al2": [6.23, 11.25, 5.33], "Al3": [1.6, 9.46, 2.93], "Al4": [10.2, 5.68, 7.86], "Al5": [1.47, 8.46, 7.43], "Al6": [0.37, 2.88, 9.09], "Al7": [8.28, 5.24, 5.98], "Al8": [6.31, 8.05, 1.37], "Al9": [2.16, 4.86, 0.36], "Al10": [10.16, 1.67, 4.22], "Al11": [3.55, 9.55, 9.63], "Al12": [0.6, 6.33, 2.18], "Al13": [4.52, 2.44, 5.74], "Al14": [3.62, 1.54, 2.77], "Al15": [4.08, 5.71, 5.46], "Al16": [8.96, 6.62, -0.29], "Al17": [0.92, 7.25, 9.82], "Al18": [1.61, 6.89, 4.69], "Al19": [8.89, 1.44, 1.36], "Al20": [6.4, 11.24, 2.11], "Al21": [2.3, 0.08, 4.79], "Al22": [10.54, 3.34, 0.12], "Al23": [7.59, 9.15, 4.2], "Al24": [10.59, 11.25, 8.12], "Al25": [3.98, 10.25, 1.8], "Al26": [8.38, 6.52, 2.61], "Al27": [1.57, 1.5, 6.78], "Al28": [7.94, 3.71, 8.82], "O29": [10.15, 5.16, 5.93], "O30": [2.06, 5.95, 10.19], "O31": [6.15, 1.55, 5.4], "O32": [7.86, 4.78, 10.47], "O33": [4.34, 1.95, 10.14], "O34": [0.55, 1.34, 8.21], "O35": [8.7, 1.38, 5.02], "O36": [0.85, 1.13, 5.23], "O37": [7.33, 5.46, 1.78], "O38": [0.73, 4.38, 8.18], "O39": [0.91, 10.24, 4.43], "O40": [10.05, 0.82, 2.66], "O41": [5.68, 9.67, 1.6], "O42": [4.01, 2.84, 1.74], "O43": [4.5, 1.97, 7.45], "O44": [2.85, 10.75, 3.15], "O45": [10.93, 9.98, 6.81], "O46": [7.53, 3.79, 5.47], "O47": [6.48, 8.93, 5.52], "O48": [2.91, 9.05, 6.61], "O49": [7.57, 0.45, 1.4], "O50": [0.72, 5.58, 3.87], "O51": [8.55, 4.98, 7.77], "O52": [9.98, 6.33, 9.64], "O53": [4.97, 8.73, 10.13], "O54": [4.62, 10.82, 5.7], "O55": [7.49, 8.03, 2.77], "O56": [8.89, 5.62, 3.96], "O57": [4.78, 0.3, 2.25], "O58": [3.07, 10.34, 0.15], "O59": [0.81, 10.67, 1.45], "O60": [1.17, 3.09, 10.63], "O61": [0.91, 8.56, 0.13], "O62": [3.37, 6.75, 4.04], "O63": [2.13, 3.08, 6.52], "O64": [3.39, 4.72, 8.12], "O65": [10.51, 1.47, 0.44], "O66": [7.72, 6.84, 6.01], "O67": [2.46, 0.01, 6.62], "O68": [9.64, 6.78, 1.37], "O69": [3.65, 4.31, 11.01], "O70": [7.4, 7.72, -0.21], "O71": [4.5, 4.09, 5.25], "O72": [9.25, 9.3, 4.67], "O73": [5.19, 6.23, 9.57], "O74": [7.98, 2.1, 7.43], "O75": [9.51, 3.05, 9.51], "O76": [3.52, 1.48, 4.55], "O77": [1.89, 1.41, 2.39], "O78": [8.84, 3.21, 1.08], "O79": [2.42, 6.11, 1.73], "O80": [3.88, 10.71, 8.41], "O81": [5.09, 6.79, 6.32], "O82": [6.61, 7.99, 8.13], "O83": [2.16, 8.56, 9.12], "O84": [0.73, 8.02, 5.75], "O85": [0.52, 7.11, 8.06], "O86": [2.28, 5.75, 6.07], "O87": [10.27, 3.33, 3.86], "O88": [9.01, 0.02, 8.82], "O89": [6.41, 0.77, 9.01], "O90": [6.9, 10.75, 3.74], "O91": [5.02, 6.96, 1.79], "O92": [0.49, 4.81, 1.18], "O93": [7.39, 11.21, 6.59], "O94": [6.25, 3.36, 8.94], "O95": [0.96, 7.85, 3.17], "O96": [6.31, 3.35, 0.64], "O97": [0.62, 10.74, 9.84], "O98": [3.12, 8.65, 2.15], "Si99": [3.58, 10.49, 6.85], "Si100": [-0.05, 9.46, 5.51], "Si101": [6.43, 7.64, 6.51], "Si102": [3.56, 7.09, 2.4], "Si103": [1.43, 10.06, -0.04], "Si104": [7.59, 4.28, 0.76], "Si105": [5.33, 2.02, 8.82], "Si106": [2.13, 4.52, 7.2], "Si107": [0.58, 0.71, 1.92], "Si108": [10.25, 4.82, 4.34], "Si109": [7.6, 2.24, 5.79], "Si110": [7.7, 0.53, 8.07], "Si111": [5.96, 7.61, 9.55], "Si112": [4.73, 3.16, 0.37], "N113": [8.62, 9.28, 8.29]}}, "gap_in_hse06_ev": 5.57, "gap_in_r2scan_ev": 4.43, "levels": [{"charges": "+1/0", "above_valence_edge_in_hse06_ev": 0.95, "below_conduction_edge_in_hse06_ev": 4.62, "above_valence_edge_in_r2scan_ev": 0.03}, {"charges": "0/−1", "above_valence_edge_in_hse06_ev": 2.93, "below_conduction_edge_in_hse06_ev": 2.64, "above_valence_edge_in_r2scan_ev": 1.99}, {"charges": "−1/−2", "above_valence_edge_in_hse06_ev": 3.92, "below_conduction_edge_in_hse06_ev": 1.65, "above_valence_edge_in_r2scan_ev": 2.88}], "vertical_levels": [{"from_charge": "+1", "to_charge": "0", "above_valence_edge_in_hse06_ev": 3.15, "below_conduction_edge_in_hse06_ev": 2.42}, {"from_charge": "0", "to_charge": "−1", "above_valence_edge_in_hse06_ev": 4.8, "below_conduction_edge_in_hse06_ev": 0.77}, {"from_charge": "−1", "to_charge": "0", "above_valence_edge_in_hse06_ev": 0.96, "below_conduction_edge_in_hse06_ev": 4.61}], "u_by_charge_in_hse06_ev": {"0": 1.98, "−1": 0.99}, "states_in_hse06": [{"charge": "+1", "unpaired_electrons": 0, "carriers": "on or beside the defect", "lowest_of_the_charges_tried_at_fermi_levels": "below 0.95 eV", "formation_energy_in_hse06_ev": 2.41, "formation_energy_in_r2scan_ev": 3.27, "correction_included_in_hse06_ev": 0.29, "bonds_of_the_added_N": "O at 1.20, Si at 1.87, Al at 2.11 Å", "new_bonds_between_anions": ["O70–N113 at 1.20 Å"], "unpaired_electrons_tried_in_either_method": [0, 2], "starts": {"HSE06": 1, "r²SCAN": 22}, "largest_force_ev_per_angstrom": 0.039, "relaxed_positions_of_atoms_that_moved_over_0.15_angstrom": {"Al2": [6.22, 11.39, 5.28], "Al4": [10.34, 5.61, 7.82], "Al8": [6.21, 8.01, 1.58], "Al11": [3.31, 9.84, 9.6], "Al16": [9.64, 6.08, -0.1], "Al21": [2.2, 0.18, 4.62], "O32": [8.02, 4.69, 10.53], "O38": [0.87, 4.28, 8.15], "O42": [3.87, 2.82, 1.65], "O44": [2.9, 10.63, 3.22], "O47": [6.43, 8.84, 5.32], "O51": [8.67, 4.91, 7.83], "O52": [10.28, 6.12, 9.58], "O53": [4.8, 9.1, 9.99], "O54": [4.74, 10.85, 5.86], "O58": [2.93, 10.41, 0.19], "O63": [2.32, 3.01, 6.52], "O66": [7.79, 6.9, 6.27], "O67": [2.44, 0.01, 6.42], "O68": [9.76, 6.82, 1.52], "O70": [8.24, 7.54, -0.62], "O73": [5.12, 6.51, 9.59], "O77": [1.84, 1.22, 2.61], "O80": [3.55, 11.0, 8.38], "O82": [6.36, 8.3, 7.95], "O83": [2.05, 8.69, 9.14], "O92": [0.27, 4.95, 1.01], "O94": [6.34, 3.34, 9.06], "O97": [0.48, 10.73, 9.91], "Si111": [5.66, 7.98, 9.33], "N113": [6.84, 7.68, 10.75]}}, {"charge": "0", "unpaired_electrons": 1, "carriers": "on or beside the defect", "lowest_of_the_charges_tried_at_fermi_levels": "above 0.95 eV and below 2.93 eV", "formation_energy_in_hse06_ev": 3.36, "formation_energy_in_r2scan_ev": 3.31, "bonds_of_the_added_N": "O at 1.32, Si at 1.81, Al at 1.94 Å", "new_bonds_between_anions": ["O70–N113 at 1.32 Å"], "atoms_with_most_spin": [{"atom": "N113", "spin": 0.66}, {"atom": "O70", "spin": 0.28, "from_the_added_atom_angstrom": 1.3, "bonds": "N at 1.32, Al at 1.78 Å"}], "unpaired_electrons_tried_in_either_method": [1, 3], "starts": {"HSE06": 1, "r²SCAN": 26}, "largest_force_ev_per_angstrom": 0.039, "relaxed_positions_of_atoms_that_moved_over_0.15_angstrom": {"Al8": [6.19, 8.1, 1.72], "Al16": [9.18, 6.5, -0.38], "O41": [5.59, 9.71, 1.74], "O47": [6.39, 8.96, 5.39], "O52": [10.21, 6.14, 9.61], "O55": [7.47, 8.01, 2.96], "O70": [7.49, 7.94, 0.52], "O81": [5.08, 6.75, 6.15], "O82": [6.32, 8.23, 7.91], "O91": [4.97, 6.92, 1.93], "Si101": [6.34, 7.69, 6.37], "Si111": [5.89, 7.74, 9.36], "N113": [7.43, 7.49, 10.3]}}, {"charge": "−1", "unpaired_electrons": 0, "carriers": "on or beside the defect", "lowest_of_the_charges_tried_at_fermi_levels": "above 2.93 eV and below 3.92 eV", "formation_energy_in_hse06_ev": 6.29, "formation_energy_in_r2scan_ev": 5.3, "correction_included_in_hse06_ev": 0.24, "bonds_of_the_added_N": "O at 1.51, Si at 1.72, Al at 1.84 Å", "new_bonds_between_anions": ["O70–N113 at 1.51 Å"], "unpaired_electrons_tried_in_either_method": [0, 2], "starts": {"HSE06": 1, "r²SCAN": 26}, "largest_force_ev_per_angstrom": 0.023, "relaxed_positions_of_atoms_that_moved_over_0.15_angstrom": {"Al8": [6.21, 8.05, 1.61], "O37": [7.38, 5.21, 2.0], "O47": [6.41, 8.99, 5.38], "O52": [10.14, 6.15, 9.68], "O56": [8.89, 5.78, 4.01], "O66": [7.68, 6.92, 6.16], "O70": [7.32, 7.4, 0.45], "O73": [5.18, 6.36, 9.45], "O81": [5.07, 6.77, 6.1], "O82": [6.21, 8.3, 7.9], "O91": [4.97, 6.91, 1.98], "Si101": [6.31, 7.72, 6.39], "Si111": [5.98, 7.75, 9.4], "N113": [7.51, 7.69, 10.18]}}, {"charge": "−2", "unpaired_electrons": 1, "carriers": "on or beside the defect", "lowest_of_the_charges_tried_at_fermi_levels": "above 3.92 eV", "formation_energy_in_hse06_ev": 10.2, "formation_energy_in_r2scan_ev": 8.18, "correction_included_in_hse06_ev": 0.76, "bonds_of_the_added_N": "Si at 1.78, Al at 1.88, Al at 2.05 Å", "atoms_with_most_spin": [{"atom": "N113", "spin": 0.76}, {"atom": "O83", "spin": 0.17, "from_the_added_atom_angstrom": 2.3, "bonds": "Al at 1.78, Al at 1.85, Al at 1.88 Å"}], "other_minima": [{"uncorrected_energy_over_this_in_hse06_ev": 0.22, "unpaired_electrons": 1}], "unpaired_electrons_tried_in_either_method": [1], "starts": {"HSE06": 2, "r²SCAN": 20}, "largest_force_ev_per_angstrom": 0.038, "relaxed_positions_of_atoms_that_moved_over_0.15_angstrom": {"Al1": [3.5, 5.66, 9.57], "Al3": [1.72, 9.41, 3.09], "Al4": [10.22, 5.72, 8.12], "Al7": [8.4, 5.08, 5.91], "Al9": [2.06, 4.99, 0.26], "Al10": [10.11, 1.47, 4.13], "Al11": [3.4, 9.66, 9.63], "Al12": [0.68, 6.92, 1.61], "Al16": [8.78, 6.86, -0.34], "Al17": [0.79, 7.56, 9.78], "Al18": [1.48, 6.64, 4.55], "Al19": [8.96, 1.98, 1.85], "Al20": [6.41, 11.42, 2.17], "Al21": [2.22, 0.26, 4.56], "Al22": [10.46, 3.6, 0.14], "Al24": [10.64, 10.99, 8.24], "Al26": [8.51, 6.7, 2.51], "O29": [10.06, 4.52, 5.56], "O30": [1.83, 6.05, 10.08], "O32": [7.77, 5.01, 10.25], "O34": [0.6, 1.2, 8.33], "O36": [0.82, 1.28, 5.23], "O37": [7.38, 5.93, 1.45], "O40": [10.04, 0.55, 2.63], "O42": [3.85, 2.87, 1.6], "O44": [3.05, 10.63, 3.36], "O49": [7.52, 1.03, 1.88], "O50": [0.71, 5.26, 3.75], "O51": [8.69, 4.97, 7.69], "O52": [9.83, 6.64, 9.61], "O53": [5.04, 9.16, 9.78], "O54": [4.82, 10.82, 6.15], "O56": [8.87, 5.53, 3.67], "O59": [0.85, 10.35, 1.82], "O61": [1.11, 8.31, 0.46], "O62": [3.32, 6.6, 4.01], "O63": [2.16, 2.99, 6.72], "O64": [3.32, 4.89, 8.07], "O65": [10.51, 2.02, 0.92], "O66": [7.73, 6.66, 5.92], "O67": [2.5, 0.07, 6.39], "O68": [9.61, 7.16, 1.23], "O69": [3.51, 4.41, 10.86], "O70": [7.28, 7.95, -0.28], "O73": [4.92, 6.57, 9.69], "O77": [1.86, 1.11, 2.68], "O78": [8.69, 3.58, 0.98], "O80": [3.32, 10.92, 8.45], "O82": [6.65, 7.83, 8.07], "O83": [2.28, 8.42, 9.02], "O86": [2.19, 5.63, 6.0], "O87": [9.82, 3.04, 3.32], "O92": [0.37, 5.2, 0.94], "O93": [7.55, 11.19, 6.61], "O96": [6.12, 3.78, 0.68], "O97": [0.54, 11.48, 11.09], "Si101": [6.47, 7.51, 6.44], "Si103": [1.29, 10.06, 0.22], "Si104": [7.47, 4.59, 0.58], "Si108": [10.13, 4.53, 3.96], "Si111": [5.86, 7.83, 9.48], "Si112": [4.63, 3.32, 0.29], "N113": [11.11, 9.53, 9.34]}}], "notes_on_the_results": {"warnings": ["HSE06 often shares a hole between two O in silica, as at five of our six sites of Al there, where spin resonance finds it on one."]}}